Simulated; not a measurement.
{"formula": "InSe", "space_group": "P6_3/mmc", "property": "self-trapping of a carrier as a small polaron", "of": {"carrier": "hole"}, "method": {"name": "r²SCAN+rVV10 supercell at one k-point, searched from several distortions in PBEsol, with the carrier's self-interaction avoided by taking its energy from an orbital of the distorted, neutral cell and its forces from a run with a twentieth of it, and corrected for the cell's size", "program": "VASP 6.6.1, with our DFT code for the permittivities, and pydefect 0.10.1 for the correction", "known_error": "In 34 cases in oxides and halides, of which only three were free holes, it agreed with measurement on whether a carrier traps itself."}, "notes": ["A starting distortion around a single atom was calculated for Se and In."], "caution": "The crystal's structure or ground state is in some doubt; see the notes after the results.", "values": {"trapping_energy_eV": 0.0}, "structure": {"cell": {"a": 4.017, "c": 16.931}, "sites": [["In", "4f", "1/3", "2/3", 0.1677], ["Se", "4f", "1/3", "2/3", 0.5928]], "relaxed_in": "r²SCAN+rVV10", "starting_structure": "a calculated one from the Materials Project"}, "ground_state": {"method": "r²SCAN+rVV10", "program": "our DFT code", "energy_above_hull_meV_per_atom": 0, "magnetic_order": "none"}, "notes_on_the_results": {"notes": ["The supercell has 56 atoms, and its images lie 10.6 Å apart. In that cell, at one mean-value k-point, away from Γ, VASP relaxed five starting distortions with PBEsol, in which none bound the hole, and then the likeliest that hadn't stayed localised with r²SCAN+rVV10. In r²SCAN+rVV10, at that k-point, the undistorted cell's highest filled orbital is 72% on Se and 28% on In, counting only what lies within spheres about the atoms.", "No self-trapped hole was found. Held on and around one In (one with 1 In and 3 Se neighbours), it costs 0.6 eV more than a free one in PBEsol. From the likeliest other starting structure it spread too far to count as localised in both functionals, even when the forces that it exerts on the atoms were artificially increased. So the trapping energy is given as 0. A large polaron, wider than the cell, isn't ruled out.", "The remaining notes are on the crystal's structure and ground state.", "At its size, the gap in r²SCAN+rVV10 is typically 20 to 40% too narrow, by our tests, and can be under half the real one."]}, "run_times": {"this_property": ["Our DFT code, r²SCAN single point, 2 runs (8 atoms): 5 s (72 k-points) and 9 s (243 k-points) on 4 vCPUs (Intel Xeon 6975P-C).", "Our DFT code, r²SCAN single point with band energies, 2 runs (8 atoms, 128 k-points): 8 s (bands at 3 k-points) and 9 s (bands at 78 k-points) on 4 vCPUs.", "Our DFT code, r²SCAN DFPT Γ-point phonons, permittivity and Born charges with their ground state (8 atoms, 128 k-points, 128-point k-mesh for the density and further k-points of its own for the field's response): 24 s on 16 vCPUs (AMD EPYC).", "pydefect, finite-size charge corrections: 4 s on 4 vCPUs (AMD EPYC)."]}}